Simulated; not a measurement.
{"subject": "Diffusion of one Ru adatom at an A step (with a square microfacet) of Ti(0001)", "series": ["Adatoms at an A step (with a square microfacet) of Ti(0001), in which the adatom changes", "Ru adatoms at an A step (with a square microfacet) of metals' close-packed faces, in which the substrate's metal changes"], "substrate": "The cell has Ti₁₀₈ and one adatom, in 8.70 × 20.62 Å at 90°, and is 25.1 Å high. It was cut from the hcp crystal (a = 2.901 Å in PBEsol, and r²SCAN+rVV10's c/a of 1.580), with close-packed rows along x, and its lowest 54 atoms are held. The slab is the vicinal (1 0 -1 8) face, whose straight steps have no kinks and lie only four or five rows apart. In PBEsol the slab's moments of over 0.3 μB are of both signs. The clean slab was relaxed in each semilocal method, also from one random shake, which found nothing lower by over 0.02 eV. No other reconstruction was tried, whatever the real face does.", "method": {"PBEsol": "Plane-wave PAW in the DFT code, with a cutoff of 420 eV (the middle of a smooth one), 4 × 2 k-points shifted off Γ, Gaussian smearing of 0.15 eV extrapolated to zero, and a dipole correction. Spin is collinear, with a free moment. Each site and saddle is converged to 0.03 eV/Å on DFT's own forces, and each saddle's DFT curvature along its path is negative or nearly zero, unless a doubt says otherwise. Forces had an SCF tolerance of 1e-6 eV an atom, which is looser than the default. Each energy had the default, and the program's search for lower electronic states. In a magnetic slab that search keeps the order of the slab's moments.", "r²SCAN+rVV10": "Converged in the same way at its own lattice constant (+0.9%), with a cutoff of 450 eV. Its points began at PBEsol's, and it had no search of its own for other sites or paths.", "RPBE": "Converged in the same way at its own lattice constant (+2.3%), with a cutoff of 420 eV. Its points began at PBEsol's, and it had no search of its own for other sites or paths.", "search": "The learned potential PET-MAD-S v1.6.0, corrected to this case's 59 PBEsol points, proposed the structures. From 20 unlike places it found 5 sites and traced 5 paths between sites, and 2 exchanges with one surface atom, of which DFT followed the lowest if it came within about 0.6 eV of the hops. Every energy here is DFT's, but which sites a saddle joins, and the stability of each point in other directions, rest on that corrected potential.", "left_out": "The energies have no zero-point or thermal part, and no spin–orbit coupling. The cell is neutral, and the surface has no defects but those named."}, "known_errors": ["Against 5 measured barriers along steps, r²SCAN+rVV10's median error is 35% (0.27 eV), and against 10 measured Ehrlich–Schwoebel barriers it is 0.15 eV (120% of their mean size), with 0.68 eV the worst. PBEsol's are 39% and 136%, and RPBE's 30% and 98%. Always guessing the median measured value would err by 18% and 0.05 eV (44%), so both miss our marks. It was noticed afterwards that one measured descent probably counts from a trap at the step's brink. Counted so, r²SCAN+rVV10's median error falls to 0.10 eV (85%), which still misses. Real steps have kinks, at which descent can be easier. On flat faces, mostly of metals, r²SCAN+rVV10's barriers have a median error of 26% against 87 measurements, which misses our mark of 20%.", "Against 26 measured adsorption energies of metal atoms, nearly all on metals, r²SCAN+rVV10's median error is 26% (0.53 eV; always guessing the measured median gives 15%), and it binds too strongly in 21. That misses our mark of 10%.", "A harder search from other starts, begun on another potential, was made for 7 random cases of this sort (1 slower one had not ended, and may do worse). It changed none of 27 barriers by over 0.03 eV, and 1 more had a value in only one of the searches. Rearranged structures are only met by chance, and it met one over 0.1 eV below the usual search's lowest in none of those cases.", "In 4 random cases at steps, one more layer with a finer k-mesh and more vacuum changed barriers by a mean of 0.02 eV (4% of their mean size) and at most 0.05 eV, and adsorption energies by a mean of 0.01 eV (1% or less of their mean size) and at most 0.01 eV. It changed one case's Ehrlich–Schwoebel barriers by more, from +0.09 to -0.06 eV by a hop, and from -0.07 to -0.16 by exchange. Wider terraces weren't tried. "], "meanings": "An adsorption energy is from the clean slab and the free atom, and is negative where the atom binds. The terrace's hop runs along the step, between the first and second rows behind the edge's own. A barrier for descending counts from the lowest site at the brink, or from the terrace's if the brink has none. An Ehrlich–Schwoebel barrier is the descent's saddle less that of the terrace's hop. In an exchange the adatom takes the place of an atom of the edge, and pushes it out to the step's foot. Exchange on the terrace and along the foot isn't covered, though on some (100) faces it is the terrace's easier move.", "doubts": ["Some of these results are doubtful; see the notes after them."], "energies_eV": {"barrier for hopping on the terrace": {"PBEsol": 0.324, "RPBE": 0.268}, "barrier for hopping along the step's foot": {"PBEsol": 0.44, "r²SCAN+rVV10": 0.686, "RPBE": 0.502}, "barrier for descending by exchange": {"PBEsol": 0.309, "r²SCAN+rVV10": 0.299, "RPBE": 0.358}, "Ehrlich–Schwoebel barrier, by exchange": {"PBEsol": -0.123, "r²SCAN+rVV10": -0.223, "RPBE": -0.132}, "energy at the step's foot, from the terrace": {"PBEsol": -0.671, "RPBE": -0.688}, "adsorption energy at the step's foot": {"PBEsol": -8.539, "r²SCAN+rVV10": -7.498, "RPBE": -6.969}}, "not_found": ["r²SCAN+rVV10 lacks a value where a point relaxed away to another place.", "PBEsol has no barrier for descending by a hop, as its search was stopped before it had converged both the site and the saddle."], "agreement_between_methods": ["The barrier for hopping along the step's foot spans 0.246 eV among these 3 methods, or 45% of their mean size.", "The adsorption energy at the step's foot spans 1.570 eV among these 3 methods, or 20% of their mean size.", "They agree on the sign of each energy that more than one of them gives."], "rates_per_second": {"about": "At 25, 100, 250 and 400 °C, for crossing one copy of that saddle from the site that its barrier counts from, by transition-state theory with no tunnelling or recrossing. Every method takes PBEsol's prefactors, which treat the adatom alone, on a held slab, as a quantum harmonic oscillator. The prefactors haven't been checked against measurements, and an error of 0.1 eV in a barrier changes a rate 49-fold at 25 °C and 5.6-fold at 400 °C.", "hopping on the terrace": {"prefactor": "2.2e12, 2.1e12, 2.1e12, 2.1e12 (from vibrations of 2.1, 2.9 and 6.5 THz at the site, and 2.9 and 6.3 THz across the saddle)", "PBEsol": "7.2e6, 9.0e7, 1.6e9, 8.0e9", "RPBE": "6.3e7, 5.2e8, 5.6e9, 2.1e10", "fastest_over_slowest": "8.8, 5.7, 3.5, 2.6"}, "hopping along the step's foot": {"prefactor": "3.1e12, 3.1e12, 3.1e12, 3.1e12 (from vibrations of 3.4, 3.5 and 4.9 THz at the site, and 3.1 and 6.0 THz across the saddle)", "PBEsol": "1.1e5, 3.6e6, 1.8e8, 1.6e9", "r²SCAN+rVV10": "7.9e0, 1.7e3, 7.7e5, 2.3e7", "RPBE": "1.0e4, 5.2e5, 4.5e7, 5.4e8", "fastest_over_slowest": "1.4e4, 2.1e3, 2.3e2, 69"}, "descending by exchange": {"prefactor": "2.2e12, 2.1e12, 2.1e12, 2.1e12 (assumed to be that for hopping on the terrace, so these rates may be tenfold off or more)", "PBEsol": "1.3e7, 1.4e8, 2.3e9, 1.0e10", "r²SCAN+rVV10": "1.9e7, 2.0e8, 2.8e9, 1.2e10", "RPBE": "1.9e6, 3.1e7, 7.6e8, 4.5e9", "fastest_over_slowest": "9.9, 6.3, 3.7, 2.8"}}, "sites_and_saddles_in_PBEsol": {"terrace site": {"nearest_neighbours_A": "2 Ti at 2.29, 1 Ti at 2.44", "distance_beyond_the_edge's_row_A": -4.38, "height_over_the_edge's_row_A": 1.68, "most_displaced_atom_of_the_slab": "Ti, by 0.20 Å", "adatom's_Hirshfeld_moment_muB_along_the_top_layer's": 0.0, "change_in_the_work_function_eV": -0.02, "atoms_around_the_adatom_A": "Ru 0.00 0.00 0.00; Ti 1.44 -0.21 -1.76; Ti -1.45 -0.21 -1.76; Ti -0.01 2.17 -1.10; Ti 0.00 -2.61 -2.00; Ti 2.82 2.26 -1.06; Ti -2.84 2.26 -1.06; Ti -0.01 -0.58 -4.04"}, "saddle on the terrace": {"energy_over_the_terrace_site_eV": 0.324, "nearest_neighbours_A": "1 Ti at 2.21, 2 Ti at 2.44", "distance_beyond_the_edge's_row_A": -3.72, "height_over_the_edge's_row_A": 1.67, "most_displaced_atom_of_the_slab": "Ti, by 0.30 Å", "adatom's_Hirshfeld_moment_muB_along_the_top_layer's": 0.0, "change_in_the_work_function_eV": -0.02, "adatom's_rough_share_of_the_motion_along_the_path": 0.76, "atoms_around_the_adatom_A": "Ru 0.00 0.00 0.00; Ti 0.00 -0.78 -2.07; Ti -1.39 1.63 -1.15; Ti 1.39 1.63 -1.15; Ti 2.84 -0.89 -1.65; Ti -2.84 -0.89 -1.65; Ti 0.00 1.42 -3.64; Ti 0.00 4.02 -0.79"}, "site at the brink": {"energy_over_the_terrace_site_eV": -0.108, "nearest_neighbours_A": "1 Ti at 2.23, 1 Ti at 2.32, 1 Ti at 2.43", "distance_beyond_the_edge's_row_A": -1.29, "height_over_the_edge's_row_A": 1.58, "most_displaced_atom_of_the_slab": "Ti, by 0.21 Å", "adatom's_Hirshfeld_moment_muB_along_the_top_layer's": 0.0, "change_in_the_work_function_eV": 0.03, "atoms_around_the_adatom_A": "Ru 0.00 0.00 0.00; Ti -0.25 1.82 -1.27; Ti 1.19 -0.69 -1.86; Ti -1.62 -0.69 -1.68; Ti 2.53 1.47 -1.14; Ti -3.16 1.52 -1.19; Ti -0.25 -3.21 -2.19; Ti 1.18 1.44 -3.57; Ti -1.73 1.35 -3.51"}, "saddle of the descent by exchange": {"energy_over_the_terrace_site_eV": 0.201, "nearest_neighbours_A": "1 Ti at 2.28, 1 Ti at 2.39, 1 Ti at 2.50, 1 Ti at 2.56", "distance_beyond_the_edge's_row_A": -0.86, "height_over_the_edge's_row_A": 1.35, "most_displaced_atom_of_the_slab": "Ti, by 0.69 Å", "adatom's_Hirshfeld_moment_muB_along_the_top_layer's": 0.01, "change_in_the_work_function_eV": -0.01, "adatom's_rough_share_of_the_motion_along_the_path": 0.24, "atoms_around_the_adatom_A": "Ru 0.00 0.00 0.00; Ti 0.86 1.82 -1.08; Ti -0.90 -1.29 -1.79; Ti -2.03 1.12 -0.95; Ti 1.85 -0.92 -1.50; Ti -0.58 0.89 -3.34; Ti 3.68 1.09 -1.11; Ti -3.70 -1.20 -1.50; Ti 2.25 0.97 -3.39"}, "site at the step's foot": {"energy_over_the_terrace_site_eV": -0.671, "nearest_neighbours_A": "2 Ti at 2.39, 1 Ti at 2.42, 1 Ti at 2.43", "distance_beyond_the_edge's_row_A": 1.9, "height_over_the_edge's_row_A": -0.33, "most_displaced_atom_of_the_slab": "Ti, by 0.16 Å", "adatom's_Hirshfeld_moment_muB_along_the_top_layer's": 0.0, "change_in_the_work_function_eV": 0.08, "atoms_around_the_adatom_A": "Ru 0.00 0.00 0.00; Ti -1.50 0.29 -1.83; Ti 1.50 0.29 -1.83; Ti -1.47 -1.93 -0.01; Ti 1.47 -1.93 -0.01; Ti 0.00 2.67 -1.21; Ti 0.00 -2.05 -2.26; Ti 0.00 1.56 -3.80"}, "saddle along the step's foot": {"energy_over_the_terrace_site_eV": -0.231, "nearest_neighbours_A": "1 Ti at 2.26, 1 Ti at 2.40, 1 Ti at 2.41", "distance_beyond_the_edge's_row_A": 3.06, "height_over_the_edge's_row_A": -0.59, "most_displaced_atom_of_the_slab": "Ti, by 0.31 Å", "adatom's_Hirshfeld_moment_muB_along_the_top_layer's": 0.0, "change_in_the_work_function_eV": 0.05, "adatom's_rough_share_of_the_motion_along_the_path": 0.68, "atoms_around_the_adatom_A": "Ru 0.00 0.00 0.00; Ti 0.01 -0.90 -2.07; Ti -1.42 1.50 -1.23; Ti 1.44 1.50 -1.22; Ti 0.01 -2.83 -0.20; Ti -2.78 -0.97 -1.69; Ti 2.81 -0.97 -1.70; Ti -1.53 0.45 -3.82; Ti 1.56 0.46 -3.82; Ti 0.01 4.13 -0.70"}}, "clean_surface": {"work_function_eV": {"PBEsol": 4.03, "r²SCAN+rVV10": 3.87, "RPBE": 3.72}, "largest_Hirshfeld_moment_of_an_atom_muB": {"PBEsol": 0.54, "r²SCAN+rVV10": 1.8, "RPBE": 1.23}}, "free_atom": {"moment_muB": {"PBEsol": 4.0, "r²SCAN+rVV10": 4.0, "RPBE": 4.0}}, "notes_on_the_results": {"doubts": ["The search in PBEsol ended with a site or path that DFT hadn't converged and that might change a barrier.", "For the terrace site and saddle on the terrace, the program warned in PBEsol that it couldn't confirm the electronic state as the lowest.", "For the saddle of the descent by exchange, the program warned in r²SCAN+rVV10 of reoriented spins."]}, "run_times": ["r²SCAN+rVV10 relaxation of a bulk metal in the DFT code (2 atoms): 12 s on 8 vCPUs (AMD EPYC).", "r²SCAN+rVV10 relaxation of a clean slab (108 atoms): 258 s on one H100.", "PBEsol relaxation of a bulk metal in the DFT code (2 atoms): 9 s on 8 vCPUs (AMD EPYC).", "PBEsol relaxation of a clean slab (108 atoms): 36 s on one H100.", "PBEsol relaxation of a clean slab (108 atoms): 3,318 s on 16 vCPUs (Intel Xeon 6975P-C).", "search for sites and paths on the learned potential PET-MAD-S v1.6.0 (109 atoms): 689 s on 8 vCPUs (AMD EPYC).", "PBEsol single points that steer the search in the DFT code, 6 runs (109 atoms): 3,019 to 7,193 s each on 32 vCPUs (AMD EPYC 9755, Intel Xeon 6975P-C, Intel Xeon Platinum 8259CL).", "PBEsol single points that steer the search in the DFT code, 2 runs (109 atoms): 5,188 to 5,649 s each on 16 vCPUs (AMD EPYC 9755).", "search for sites and paths on the learned potential PET-MAD-S v1.6.0, corrected to the DFT points so far, 4 runs (109 atoms): 387 to 565 s each on 8 vCPUs (AMD EPYC, Intel Xeon).", "PBEsol points that settle a minimum, and its search for lower states, in the DFT code, 4 runs (109 atoms): 4,102 to 7,720 s each on 16 vCPUs (AMD EPYC 9755, Intel Xeon 6975P-C, Intel Xeon Platinum 8488C).", "PBEsol points that settle a saddle, and its search for lower states, in the DFT code, 7 runs (109 atoms): 3,267 to 12,816 s each on 32 vCPUs (AMD EPYC 9755, Intel Xeon 6975P-C, Intel Xeon Platinum 8375C).", "PBEsol points that settle a saddle, and its search for lower states, in the DFT code (109 atoms): 8,573 s on 16 vCPUs (AMD EPYC 9755).", "PBEsol single point of a clean slab, with the search for lower states, in the DFT code (108 atoms): 70 s on one H100.", "PBEsol states of a free atom in the DFT code (1 atoms): 14 s on 8 vCPUs (AMD EPYC).", "PBEsol single points for the adatom's vibrations in the DFT code, 4 runs (109 atoms): 71 to 89 s each on one H100.", "r²SCAN+rVV10 single point of a clean slab, with the search for lower states, in the DFT code (108 atoms): 91 s on one H100.", "r²SCAN+rVV10 states of a free atom in the DFT code (1 atoms): 40 s on 8 vCPUs (AMD EPYC).", "r²SCAN+rVV10 points that settle a minimum, and its search for lower states, in the DFT code, 3 runs (109 atoms): 127 to 170 s each on one H100.", "r²SCAN+rVV10 points that settle a saddle, and its search for lower states, in the DFT code, 4 runs (109 atoms): 98 to 183 s each on one H100.", "RPBE relaxation of a bulk metal in the DFT code (2 atoms): 9 s on 8 vCPUs (AMD EPYC).", "RPBE relaxation of a clean slab, 2 runs (108 atoms): 24 to 63 s each on one H100.", "RPBE single point of a clean slab, with the search for lower states, in the DFT code (108 atoms): 40 s on one H100.", "RPBE states of a free atom in the DFT code (1 atoms): 16 s on 8 vCPUs (AMD EPYC).", "RPBE points that settle a minimum, and its search for lower states, in the DFT code, 3 runs (109 atoms): 81 to 149 s each on one H100.", "RPBE points that settle a saddle, and its search for lower states, in the DFT code, 4 runs (109 atoms): 82 to 126 s each on one H100."]}